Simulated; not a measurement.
{"material": "amorphous Y₀.₉La₀.₁O₀.₉₁N₀.₃₉ on monolayer MoS₂", "family": "amorphous insulators on monolayer channels", "design": {"channel": "MoS2", "host": "Y", "guest": "La", "share": 0.1, "nitrogen": 0.3}, "what": "one periodic stack of partly crystallised Y₀.₉La₀.₁O₀.₉₁N₀.₃₉ and monolayer MoS₂, with two interfaces", "formula": "La5Mo12Y43H8N20O46S24", "method": "A stack is periodic, with one perfect trigonal prismatic sheet of 12 formula units between the two faces of a film of the insulator. The film was melted and quenched alone by the learned potential PET-MAD, with every mass set to 25 u, and four hydrogens on each face, which extra anions balance (two H₂O in an oxide). Restraints kept it within 21 Å, the anions apart, and each hydrogen on an anion near its face. That potential, with D3's dispersion, laid the sheet on the film and set the stack's height. Then r²SCAN+rVV10 relaxed its atoms for up to about eight steps at Γ, and r²SCAN at one other k-point lined up the sheet and the film's middle by the potentials at their atoms. The insulator's edges are medians over 6 cells of the glass alone, which PET-MAD quenched and r²SCAN relaxed. They are from PBE0 with 1/ε∞ of exact exchange, in one snapshot of PET-MAD's zero-point and 300 K vibrations. The sheet is cut from the 2H crystal, as r²SCAN+rVV10 relaxes that. Its edges are the free sheet's in HSE06, each moved as spin–orbit coupling moves r²SCAN's. The code is our DFT code, but for the crystal, the spin–orbit shifts and the glass's ε∞, which are VASP's.", "check_against_measurements": {"summary": "This method failed its check, against 20 barriers for holes by photoemission on MoS₂ and WS₂ of one or more layers. A change of insulator was 1.31 eV off (root mean square), where 0.5 was allowed and predicting no change gives 1.28. The values were 1.0 eV off, and the worst, one each of TiO₂ and ZnO, 2.5 eV. Three changes of channel on silica were 0.95 eV off, against 0.57. Six conduction edges by internal photoemission were from 0.4 eV too low to 1.4 eV too high. These figures are from before hydrogen was tethered to the anions in the melt. The channel's gap, which the barrier for electrons subtracts, is unchecked, as are the density, the permittivity and the bonds.", "properties": {}}, "caveats": ["The barriers rest on the dipoles of the film's faces, which the potential and the assumed amount of hydrogen set, and the standard errors leave that out. The potential feels no long-range field, and nothing keeps a film unpolarised. So a stack's barriers are for the film's middle, between faces whose own can differ by 2 eV. An insulator that is grown on a sheet may meet it quite differently, and its screening of the sheet's gap isn't included.", "A stack has a gap if r²SCAN gives it over 0.3 eV at its one k-point. The others are averaged in, and the mean is unsound if they are the majority.", "By our own rule, a cell is partly crystallised if its cations' strongest Bragg peak is over half a perfect crystal's. Glassy ones have 0.15 to 0.4 of it, and some lie between.", "The hybrid's gaps of these glasses can miss those of real films by about 2 eV either way. Silica's is 9.9 eV against a measured 8.9 (Afanas'ev and Stesmans, 2000).", "The quick quench leaves defects in some films, such as molecules of water, or silicon with under four anions."], "this_stack": {"electron_barrier_ev": null, "hole_barrier_ev": null, "r2scan_gap_at_one_k_point_ev": 0.069}, "mean_of_all_stacks": {"electron_barrier_ev": null, "hole_barrier_ev": null, "percent_with_a_gap": 0.0}, "partly_crystallised": true, "strongest_bragg_peak_of_the_cations": 0.535, "closest_pair_across_without_hydrogen": {"atoms": "S–O", "angstrom": 2.77}, "hydrogens_on_no_anion": 0, "oxygens_with_two_or_more_hydrogens": 0, "quench_ps": 14.4, "structure_from_learned_potential": {"lattice_angstrom": [[11.0, 0.0, 0.0], [-5.5, 9.526, 0.0], [0.0, 0.0, 25.941]], "sites_fractional": [["Mo", 0.1878, 0.6916, 0.0555], ["S", 0.8563, 0.3627, 0.996], ["S", 0.8574, 0.3584, 0.1149], ["Mo", 0.3548, 0.0279, 0.0547], ["S", 0.0202, 0.6924, 0.9969], ["S", 0.0228, 0.6908, 0.1167], ["Mo", 0.1876, 0.1916, 0.0556], ["S", 0.8573, 0.8571, 0.9993], ["S", 0.8546, 0.8608, 0.1168], ["Mo", 0.3533, 0.5246, 0.0556], ["S", 0.0205, 0.1921, 0.9953], ["S", 0.0222, 0.1935, 0.1158], ["Mo", 0.5224, 0.86, 0.0542], ["S", 0.1878, 0.5252, 0.9952], ["S", 0.1878, 0.5244, 0.1152], ["Mo", 0.5207, 0.3594, 0.056], ["S", 0.1857, 0.0239, 0.9961], ["S", 0.1911, 0.0279, 0.1162], ["Mo", 0.6862, 0.6906, 0.0574], ["S", 0.3542, 0.3586, 0.9958], ["S", 0.3537, 0.3587, 0.1158], ["Mo", 0.8555, 0.0276, 0.0562], ["S", 0.5216, 0.6906, 0.9958], ["S", 0.5181, 0.6937, 0.1157], ["Mo", 0.6887, 0.1948, 0.0554], ["S", 0.3539, 0.8592, 0.9948], ["S", 0.3595, 0.8639, 0.1127], ["Mo", 0.8548, 0.526, 0.057], ["S", 0.5222, 0.1949, 0.9951], ["S", 0.5211, 0.193, 0.1155], ["Mo", 0.0244, 0.8589, 0.0578], ["S", 0.6886, 0.5267, 0.9969], ["S", 0.6857, 0.5243, 0.117], ["Mo", 0.0225, 0.3595, 0.0552], ["S", 0.6901, 0.03, 0.9958], ["S", 0.6872, 0.0267, 0.115], ["Y", 0.3306, 0.5, 0.5592], ["N", 0.0139, 0.3035, 0.8229], ["O", 0.7132, 0.736, 0.8031], ["N", 0.6996, 0.3726, 0.7902], ["O", 0.3862, 0.9396, 0.3107], ["Y", 0.4622, 0.8301, 0.2489], ["La", 0.9035, 0.3916, 0.3756], ["Y", 0.0637, 0.1291, 0.567], ["N", 0.5912, 0.8518, 0.6336], ["O", 0.2844, 0.8452, 0.4217], ["Y", 0.9129, 0.4417, 0.8255], ["O", 0.2138, 0.3017, 0.7522], ["Y", 0.8008, 0.872, 0.2336], ["O", 0.8251, 0.8983, 0.3173], ["O", 0.6768, 0.9958, 0.2431], ["Y", 0.7588, 0.5078, 0.6208], ["O", 0.2676, 0.1705, 0.6669], ["Y", 0.3443, 0.1762, 0.7476], ["N", 0.7451, 0.287, 0.6019], ["O", 0.7206, 0.8921, 0.9055], ["Y", 0.4023, 0.415, 0.6598], ["O", 0.0405, 0.6247, 0.3203], ["Y", 0.9613, 0.8656, 0.8053], ["N", 0.5633, 0.8488, 0.3995], ["O", 0.1664, 0.8521, 0.5089], ["Y", 0.6603, 0.5443, 0.7608], ["O", 0.4815, 0.1687, 0.5313], ["O", 0.801, 0.6202, 0.6968], ["O", 0.658, 0.7392, 0.4907], ["Y", 0.5432, 0.7933, 0.8529], ["O", 0.4795, 0.5534, 0.726], ["Y", 0.7154, 0.287, 0.5117], ["Y", 0.0048, 0.6259, 0.7143], ["O", 0.174, 0.2103, 0.3034], ["Y", 0.0502, 0.0118, 0.6821], ["Y", 0.1557, 0.9601, 0.4378], ["Y", 0.673, 0.5315, 0.2568], ["O", 0.3159, 0.2753, 0.5722], ["Y", 0.6033, 0.7191, 0.3402], ["O", 0.6262, 0.4022, 0.4627], ["O", 0.3811, 0.2424, 0.8281], ["O", 0.943, 0.1894, 0.412], ["N", 0.0369, 0.6903, 0.8022], ["O", 0.7432, 0.0978, 0.7068], ["Y", 0.9978, 0.6096, 0.2359], ["N", 0.782, 0.4075, 0.2306], ["O", 0.1826, 0.5433, 0.4109], ["N", 0.4625, 0.3382, 0.2884], ["O", 0.24, 0.7077, 0.7153], ["O", 0.3905, 0.8895, 0.8638], ["O", 0.83, 0.6426, 0.5487], ["O", 0.9325, 0.2717, 0.3064], ["Y", 0.7678, 0.626, 0.4694], ["O", 0.9696, 0.7255, 0.4279], ["La", 0.4079, 0.9207, 0.5211], ["Y", 0.513, 0.0372, 0.3917], ["O", 0.1583, 0.9607, 0.7495], ["N", 0.2394, 0.7494, 0.2145], ["O", 0.5594, 0.5497, 0.6013], ["N", 0.3207, 0.9266, 0.6053], ["Y", 0.7301, 0.2051, 0.2728], ["Y", 0.9773, 0.1118, 0.3393], ["N", 0.9622, 0.912, 0.6082], ["N", 0.4445, 0.5077, 0.3789], ["N", 0.6722, 0.2416, 0.3523], ["Y", 0.6913, 0.2619, 0.718], ["O", 0.9082, 0.9822, 0.7451], ["Y", 0.0173, 0.4075, 0.6269], ["Y", 0.3499, 0.7584, 0.6411], ["Y", 0.9339, 0.7571, 0.3359], ["O", 0.4371, 0.7615, 0.7794], ["Y", 0.723, 0.7833, 0.5792], ["La", 0.5597, 0.1749, 0.8462], ["N", 0.3105, 0.6706, 0.5181], ["N", 0.72, 0.5873, 0.3434], ["O", 0.5475, 0.3291, 0.6805], ["O", 0.4675, 0.0747, 0.7597], ["Y", 0.42, 0.1588, 0.612], ["Y", 0.9717, 0.221, 0.7409], ["O", 0.6762, 0.0024, 0.8199], ["N", 0.0317, 0.0483, 0.8626], ["Y", 0.2792, 0.8492, 0.7822], ["Y", 0.2549, 0.7243, 0.3511], ["Y", 0.2002, 0.2751, 0.8412], ["Y", 0.3846, 0.2656, 0.4859], ["Y", 0.1162, 0.6474, 0.4719], ["O", 0.0924, 0.3453, 0.5503], ["Y", 0.1025, 0.3365, 0.4658], ["Y", 0.4247, 0.6396, 0.4443], ["O", 0.2655, 0.5136, 0.6413], ["Y", 0.7536, 0.0818, 0.6215], ["Y", 0.0697, 0.7974, 0.584], ["Y", 0.3184, 0.4314, 0.3109], ["O", 0.3314, 0.43, 0.4812], ["O", 0.6326, 0.0875, 0.4704], ["N", 0.8961, 0.7322, 0.2474], ["O", 0.8213, 0.0224, 0.5463], ["O", 0.7746, 0.2687, 0.8814], ["N", 0.3701, 0.1462, 0.4044], ["O", 0.3713, 0.527, 0.842], ["Y", 0.85, 0.117, 0.8719], ["Y", 0.5611, 0.3784, 0.374], ["La", 0.7592, 0.9778, 0.457], ["O", 0.6008, 0.6985, 0.2494], ["O", 0.9904, 0.1805, 0.6473], ["O", 0.3717, 0.6578, 0.3022], ["La", 0.6559, 0.8685, 0.7334], ["O", 0.1311, 0.1284, 0.4829], ["Y", 0.2916, 0.5453, 0.7554], ["N", 0.9449, 0.4014, 0.7174], ["N", 0.0073, 0.6019, 0.6263], ["O", 0.9312, 0.4201, 0.4711], ["Y", 0.2924, 0.1011, 0.3228], ["O", 0.0868, 0.9754, 0.3603], ["H", 0.237, 0.8331, 0.1985], ["H", 0.2404, 0.6953, 0.1825], ["H", 0.757, 0.3797, 0.1928], ["H", 0.4352, 0.2904, 0.2527], ["H", 0.054, 0.0155, 0.8966], ["H", 0.3288, 0.8643, 0.8932], ["H", 0.4437, 0.5015, 0.8404], ["H", 0.7645, 0.8535, 0.9268]]}, "structure_after_r2scan": {"lattice_angstrom": [[11.0, 0.0, 0.0], [-5.5, 9.526, 0.0], [0.0, 0.0, 25.941]], "sites_fractional": [["Mo", 0.2164, 0.7306, 0.052], ["S", 0.8841, 0.3999, 0.9906], ["S", 0.8854, 0.3978, 0.1106], ["Mo", 0.3841, 0.0658, 0.0514], ["S", 0.0505, 0.7326, 0.9922], ["S", 0.0485, 0.7278, 0.1124], ["Mo", 0.2165, 0.23, 0.0517], ["S", 0.8861, 0.8962, 0.9943], ["S", 0.8827, 0.8987, 0.1137], ["Mo", 0.3833, 0.5634, 0.0522], ["S", 0.0495, 0.2296, 0.9906], ["S", 0.0503, 0.232, 0.1113], ["Mo", 0.5523, 0.8983, 0.0512], ["S", 0.2183, 0.5656, 0.9912], ["S", 0.2152, 0.5613, 0.1112], ["Mo", 0.5498, 0.3978, 0.0513], ["S", 0.2153, 0.0624, 0.992], ["S", 0.2197, 0.0663, 0.1127], ["Mo", 0.7158, 0.7305, 0.053], ["S", 0.3825, 0.3971, 0.9914], ["S", 0.3833, 0.3963, 0.1119], ["Mo", 0.8833, 0.0646, 0.0518], ["S", 0.5492, 0.7286, 0.9924], ["S", 0.5487, 0.7318, 0.1126], ["Mo", 0.7182, 0.2325, 0.0507], ["S", 0.3834, 0.8976, 0.9919], ["S", 0.3872, 0.9008, 0.1106], ["Mo", 0.8832, 0.5644, 0.0517], ["S", 0.5503, 0.2315, 0.9905], ["S", 0.5515, 0.2318, 0.1111], ["Mo", 0.0519, 0.8977, 0.0539], ["S", 0.7169, 0.5661, 0.9917], ["S", 0.7154, 0.5623, 0.1123], ["Mo", 0.0498, 0.3975, 0.0505], ["S", 0.7182, 0.0655, 0.9913], ["S", 0.7174, 0.0665, 0.1113], ["Y", 0.3247, 0.4899, 0.5604], ["N", 0.0067, 0.2882, 0.8246], ["O", 0.7034, 0.7175, 0.8073], ["N", 0.7015, 0.3599, 0.7941], ["O", 0.3734, 0.9261, 0.312], ["Y", 0.4446, 0.8232, 0.2523], ["La", 0.8908, 0.3758, 0.3772], ["Y", 0.0565, 0.1187, 0.5692], ["N", 0.5847, 0.8422, 0.6347], ["O", 0.2719, 0.8338, 0.4235], ["Y", 0.9121, 0.4311, 0.828], ["O", 0.2021, 0.2837, 0.7518], ["Y", 0.7848, 0.8566, 0.234], ["O", 0.8139, 0.8849, 0.3161], ["O", 0.6612, 0.9819, 0.2419], ["Y", 0.748, 0.497, 0.6242], ["O", 0.2622, 0.1572, 0.6665], ["Y", 0.3372, 0.1635, 0.7476], ["N", 0.7049, 0.2641, 0.6066], ["O", 0.7248, 0.8815, 0.9097], ["Y", 0.3913, 0.4006, 0.6615], ["O", 0.0305, 0.6148, 0.32], ["Y", 0.9542, 0.8508, 0.8045], ["N", 0.5524, 0.8367, 0.4004], ["O", 0.148, 0.8367, 0.51], ["Y", 0.6396, 0.5176, 0.7648], ["O", 0.4656, 0.1556, 0.5307], ["O", 0.7896, 0.5959, 0.7033], ["O", 0.6464, 0.7257, 0.4936], ["Y", 0.5479, 0.7783, 0.8521], ["O", 0.4703, 0.5445, 0.7268], ["Y", 0.6975, 0.2756, 0.5135], ["Y", 0.001, 0.6175, 0.7166], ["O", 0.1634, 0.2018, 0.3058], ["Y", 0.0456, 0.0047, 0.6833], ["Y", 0.1418, 0.9468, 0.4391], ["Y", 0.6611, 0.5163, 0.2574], ["O", 0.3093, 0.2704, 0.5737], ["Y", 0.591, 0.7081, 0.3404], ["O", 0.6135, 0.3912, 0.4634], ["O", 0.3904, 0.2552, 0.8257], ["O", 0.9336, 0.177, 0.4133], ["N", 0.036, 0.6776, 0.8048], ["O", 0.735, 0.0874, 0.7081], ["Y", 0.9896, 0.6, 0.2369], ["N", 0.776, 0.3962, 0.2302], ["O", 0.1711, 0.5319, 0.4126], ["N", 0.452, 0.3251, 0.2892], ["O", 0.2375, 0.7009, 0.7163], ["O", 0.3966, 0.882, 0.8653], ["O", 0.8229, 0.6255, 0.5503], ["O", 0.9186, 0.256, 0.3072], ["Y", 0.7576, 0.6138, 0.4724], ["O", 0.9542, 0.7124, 0.4275], ["La", 0.3929, 0.9085, 0.5211], ["Y", 0.5022, 0.0251, 0.3933], ["O", 0.1503, 0.9461, 0.7503], ["N", 0.2305, 0.7545, 0.2122], ["O", 0.5553, 0.5387, 0.6048], ["N", 0.3119, 0.9161, 0.6061], ["Y", 0.7188, 0.1927, 0.2738], ["Y", 0.9657, 0.0984, 0.3405], ["N", 0.9538, 0.8983, 0.6105], ["N", 0.4369, 0.4985, 0.379], ["N", 0.6608, 0.2279, 0.353], ["Y", 0.6858, 0.2532, 0.7202], ["O", 0.8999, 0.9655, 0.7461], ["Y", 0.0223, 0.3996, 0.6313], ["Y", 0.3457, 0.7507, 0.6413], ["Y", 0.9214, 0.7437, 0.3367], ["O", 0.4328, 0.7496, 0.7811], ["Y", 0.7152, 0.774, 0.5815], ["La", 0.5549, 0.1736, 0.8483], ["N", 0.2974, 0.6583, 0.5202], ["N", 0.7068, 0.5737, 0.3412], ["O", 0.5329, 0.3201, 0.6912], ["O", 0.4616, 0.065, 0.7641], ["Y", 0.4194, 0.149, 0.6127], ["Y", 0.9604, 0.2056, 0.7426], ["O", 0.6797, 0.987, 0.8194], ["N", 0.0248, 0.0318, 0.8636], ["Y", 0.2829, 0.8408, 0.784], ["Y", 0.2411, 0.7102, 0.3541], ["Y", 0.1919, 0.263, 0.8395], ["Y", 0.3693, 0.2534, 0.4865], ["Y", 0.1029, 0.6347, 0.4741], ["O", 0.084, 0.3345, 0.5532], ["Y", 0.0887, 0.3255, 0.4686], ["Y", 0.415, 0.6286, 0.4455], ["O", 0.2589, 0.5047, 0.6431], ["Y", 0.7421, 0.0723, 0.6229], ["Y", 0.061, 0.7844, 0.5866], ["Y", 0.3106, 0.421, 0.3107], ["O", 0.3182, 0.419, 0.482], ["O", 0.6231, 0.0786, 0.4716], ["N", 0.8853, 0.7196, 0.2459], ["O", 0.8138, 0.0134, 0.5485], ["O", 0.7706, 0.2582, 0.8864], ["N", 0.3572, 0.1341, 0.4052], ["O", 0.3614, 0.5132, 0.8431], ["Y", 0.8437, 0.107, 0.8727], ["Y", 0.5509, 0.3661, 0.3751], ["La", 0.7487, 0.9679, 0.46], ["O", 0.5885, 0.6811, 0.2497], ["O", 0.9818, 0.1696, 0.6489], ["O", 0.3581, 0.6465, 0.303], ["La", 0.6501, 0.8541, 0.7328], ["O", 0.1193, 0.1159, 0.485], ["Y", 0.2837, 0.5354, 0.7554], ["N", 0.9473, 0.3945, 0.7201], ["N", 0.9949, 0.586, 0.6294], ["O", 0.9178, 0.4069, 0.4729], ["Y", 0.2801, 0.0899, 0.3246], ["O", 0.0739, 0.9618, 0.3609], ["H", 0.2259, 0.8437, 0.2052], ["H", 0.2343, 0.7195, 0.1762], ["H", 0.7522, 0.3634, 0.1927], ["H", 0.4224, 0.2709, 0.2548], ["H", 0.0591, 0.0001, 0.8951], ["H", 0.3382, 0.8589, 0.8955], ["H", 0.4282, 0.4798, 0.8433], ["H", 0.8005, 0.8621, 0.9046]]}, "definitions": "The barrier for holes is the channel's valence edge less the insulator's, and that for electrons is the insulator's conduction edge less the channel's. By our own rule, the glass's valence edge passes over one filled level for every 20 anions, which in oxides usually puts it 0.2 to 0.7 eV under the highest, and with nitrogen can put it further. Its conduction edge passes over up to as many empty levels that are spread over fewer than ten atoms.", "notes_on_the_results": {"why_null": "Most of this design's stacks have no gap, so charge can cross their interfaces and pin the line-up. The mean barriers are left null, as are those of each stack with no gap."}, "run_times": ["r²SCAN and HSE06 on the channel in our DFT code, 2 runs (3 to 12 atoms): 8 to 30 s each on 16 vCPUs (AMD EPYC, Intel Xeon).", "melt, quench and vibrations of the glass with PET-MAD, 6 runs (99 atoms): 1,767 to 1,987 s each on 4 vCPUs (AMD EPYC).", "r²SCAN relaxation of the glass in our DFT code, 6 runs (99 atoms): 132 to 660 s each on 16 vCPUs (AMD EPYC, Intel Xeon).", "levels of the glass in our DFT code, once with HSE06 and twice with dielectric-dependent PBE0, 6 runs (99 atoms): 228 to 455 s each on 16 vCPUs (AMD EPYC).", "melt and quench of the film with PET-MAD, 16 runs (122 atoms): 691 to 2,136 s each on 4 vCPUs (AMD EPYC, Intel Xeon).", "relaxation of the sheet on the film with PET-MAD and D3, 16 runs (158 atoms): 229 to 1,014 s each on 4 vCPUs (AMD EPYC, Intel Xeon).", "r²SCAN+rVV10 relaxation of the stack in our DFT code, 16 runs (158 atoms): 66 to 253 s each on 16 vCPUs (AMD EPYC, Intel Xeon)."]}